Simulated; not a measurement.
{"formula": "Cs2TeBr2F4", "space_group": "I4/mmm", "property": "refractive index and optical absorption", "method": {"name": "r²SCAN+rVV10 by independent particles, moved to HSE06's gap, without excitons, local fields, phonons or spin–orbit coupling", "program": "dft", "known_error": "In our tests on 54 crystals with direct gaps over 1.2 eV, it missed the refractive index measured below the gap by 3% on average, while Abbe numbers were about a quarter too high, and absorption near the edge was often only half the measured."}, "notes": ["If p, d or f levels of Te form a band edge, spin–orbit coupling mixes them, which can shrink the spread between polarisations.", "The onsets share the error of HSE06's gap. In our tests on 150 semiconductors to which it gave 1 to 4 eV, HSE06 missed the measured gap by 0.3 eV on average, and was up to about 1 eV too narrow in ionic ones.", "Coordinates of k are in the reciprocal axes of the conventional cell.", "The remaining notes are on the crystal's structure and ground state.", "The gap of a halide in r²SCAN+rVV10 is typically 25 to 35% too narrow, by our tests."], "caution": "Some of these results are doubtful; see the notes after them.", "values": {"refractive_index_at_long_wavelengths": 1.77, "electronic_permittivity": 3.17, "refractive_index_at_589_nm": 1.87, "refractive_index_at_589_nm_by_polarisation": {"across c": 1.64, "along c": 2.33}, "birefringence_at_long_wavelengths": 0.467, "birefringence_at_589_nm": 0.698, "abbe_number": 7.9, "onset_of_direct_absorption_at_1_per_μm_eV": 3.23, "onset_above_band_gap_eV": 0.0, "onset_of_direct_absorption_at_10_per_μm_eV": 3.26, "direct_absorption_at_589_nm_per_μm": 0, "efficiency_of_an_ideal_solar_cell_0.5_μm_thick_by_direct_absorption_percent": 2.6}, "structure": {"cell": {"a": 7.559, "c": 9.588}, "sites": [["Cs", "4d", 0, 0.5, 0.25], ["Te", "2a", 0, 0, 0], ["Br", "4e", 0, 0, 0.2897], ["F", "8i", 0.2721, 0, 0]], "relaxed_in": "r²SCAN+rVV10", "starting_structure": "a calculated one, made by putting other elements into a structure from the Materials Project or the Crystallography Open Database and relaxing it with the learned potential PET-OMat"}, "ground_state": {"method": "r²SCAN+rVV10", "program": "dft", "energy_above_hull_meV_per_atom": 91, "magnetic_order": "none"}, "notes_on_the_results": {"notes": ["Every transition is moved up by 0.56 eV, which makes the least direct gap 3.23 eV, as in HSE06. That is also its band gap.", "The transition across r²SCAN+rVV10's least direct gap, at the zone-boundary point k = (0.5, 0.5, 0.5), is allowed: its Kane energy 2|p|²/m is 3.34 eV, as a mean over polarisations (0.00 across c and 10 along c).", "Some polarisation reaches 1 per μm at 3.23 eV, and each has done so by 4.85 eV. But they don't all reach it at once until 6.53 eV. By axis, it is first reached at 4.85 eV across c and 3.23 eV along c.", "Up to 10 eV, the mean ε₂, smoothed by 0.1 eV, has 7 peaks, of which the lowest in energy and the most prominent are 6.3 at 3.4 eV, 3.0 at 6.6 eV, 3.9 at 7.9 eV and 4.0 at 9.4 eV.", "The mean indices, the absorption, its onsets and the efficiency are from n and k averaged over the three principal polarisations, whose permittivities are the eigenvalues of the complex tensor. The electronic permittivity is the mean of those eigenvalues in the static limit, and so needn't be the mean index squared.", "At photon energies where a polarisation has a negative ε₁ and an ε₂ under 0.05, it reflects light and hardly absorbs it, so its k counts as zero in the absorption, the onsets and the efficiency.", "Spin–orbit coupling, which is left out, narrows the least direct gap by 0.08 eV, and may move the onsets by as much."]}, "run_times": {"this_property": ["HSE06 single point with band energies (9 atoms, 45 k-points, bands at 4 k-points): 14 s on 16 vCPUs (Intel Xeon).", "r²SCAN+rVV10 single point with independent-particle optics (9 atoms, 75 k-points, 87 bands, k·p interpolation between the k-points): 32 s on 4 vCPUs (Intel Xeon).", "r²SCAN+rVV10 single point with independent-particle optics (9 atoms, 75 k-points, 1 k-point for the optics, 21 empty bands): 17 s on 4 vCPUs (Intel Xeon).", "Together these used 7.0 vCPU-minutes."]}}